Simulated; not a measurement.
{"formula": "Li4P2S6", "space_group": "P-3m1", "property": "point defect", "of": {"defect": "Li vacancy", "site": ["Li", "6h", 0.3335, 0, 0.5]}, "method": {"name": "r²SCAN supercell at one k-point, searched from several starting structures in PBEsol, corrected for its size, and set against HSE06's band edges", "program": "VASP 6.6.1, with our DFT code for the band edges and the permittivity, and pydefect 0.10.1 for the correction", "known_error": "This sort of defect wasn't checked systematically, but donors' levels deeper than 0.1 eV were 0.4 eV from measured ones on average, and anion vacancies' 0.6 eV, and localised holes were up to 0.8 eV too deep; formation energies were 0.5 eV off for Schottky and Frenkel pairs, nearly all in halides, and a like calculation of neutral oxygen vacancies was 0.8 eV off."}, "notes": ["The remaining notes are on the crystal's structure and ground state.", "The gap in r²SCAN is typically 20 to 30% too narrow, by our tests."], "caution": "Some of these results are doubtful; see the notes after them.", "values": {"host_band_gap_eV": 3.72, "stable_charges": [0, -1], "further_charges_may_be_stable": true, "transition_levels": [{"charges": "0/-1", "above_valence_band_eV": 0.58, "below_conduction_band_eV": 3.15, "kind": "hole localised at the defect"}], "formation_energy_with_fermi_level_at_valence_band_top_eV": {"0": 0.93, "-1": 1.5}, "formation_energy_with_fermi_level_in_mid_gap_eV": -0.36, "growth_for_these_energies": {"favours_the_defect": "most", "chemical_potentials_from_elements_at_0_K_eV": {"Li": -2.68}, "in_equilibrium_with": ["solid P₂S₇ from the Materials Project", "solid P₄S₁₀ from the Materials Project"]}, "opposite_growth": {"chemical_potentials_from_elements_at_0_K_eV": {"Li": -1.86}, "in_equilibrium_with": ["elemental P", "solid Li₂S from the Materials Project"], "adds_to_formation_energy_eV": 0.82}, "unpaired_electrons": {"0": 1, "-1": 0}, "capture_of_a_carrier": {"charge_before": 0, "captures": "electron", "zero_phonon_line_eV": 3.14, "relaxation_energy_eV": 0.52, "mean_phonon_energy_meV": 46, "huang_rhys_factor": 11.3, "classical_barrier_to_nonradiative_capture_eV": 3.27, "emission_peak_if_radiative_eV": 2.62, "emission_width_at_300_K_eV": 0.43}}, "structure": {"cell": {"a": 10.541, "c": 6.608}, "sites": [["Li", "6g", 0.3331, 0, 0], ["Li", "6h", 0.3335, 0, 0.5], ["P", "2c", 0, 0, 0.3302], ["P", "2d", "1/3", "2/3", 0.1654], ["P", "2d", "1/3", "2/3", 0.8239], ["S", "6i", 0.1082, 0.8918, 0.7412], ["S", "6i", 0.2253, 0.7747, 0.2392], ["S", "6i", 0.4416, 0.5584, 0.7534]], "relaxed_in": "r²SCAN", "starting_structure": "a calculated one from the Materials Cloud three-dimensional crystals database, as copied in the data set Massive Atomic Diversity"}, "ground_state": {"method": "r²SCAN", "program": "our DFT code", "energy_above_hull_meV_per_atom": 0, "magnetic_order": "none"}, "notes_on_the_results": {"notes": ["Charges from +3 to −1 were calculated, in a supercell of 72 atoms whose images lie 10.5 Å apart. There, at one mean-value k-point, away from Γ, VASP relaxed 16 defect structures with PBEsol, and then, with r²SCAN, the best at each charge that the defect held. A relaxation stops, often at its first step in the second functional, once it is predicted to gain under 4 meV more in the first or 8 meV in the second, and that gain is counted. One that runs out of steps may have up to 50 meV left. The size correction (after Kumagai and Oba) uses a static permittivity of 9.2 to 11.3 by axis. Of two sites it is on the one that is lowest at a charge of +1, by 0.12 eV in PBEsol. Its other charges were started only there, and on another site its levels may differ.", "Aligned by the mean electrostatic potential, HSE06's valence-band top lies 0.45 eV below r²SCAN's, and its conduction-band bottom 0.19 eV above r²SCAN's, whose gap is 3.08 eV with the supercell's settings. Unless it is said below, a deep level stays put while those edges move, so its depth changes by that edge's shift.", "At the level (0/−1) the hole is localised on a pair of S that were 3.42 Å apart. Its energy is taken from the orbital that it empties, in the distorted cell with that orbital filled, since r²SCAN would spread it out, and moves with the valence-band top from r²SCAN to HSE06. It isn't known whether the defect can turn positive, since no starting structure put a second hole into the first one's distortion.", "At a charge of −1, its 6 nearest S (at first 2.60 to 2.68 Å away) move by under 0.05 Å on average. At a charge of 0 the defect has the localised hole. It is shared by two S, which close from 3.42 to 3.25 Å and hold 48% and 21% of its orbital.", "At a charge of 0 the defect can capture an electron from the conduction-band bottom, which frees 3.14 eV. The atoms then move, by 1.6 amu^½ Å in mass-weighted distance, and give 0.52 eV to phonons, so the emission peaks at 2.62 eV. Of that relaxation, 0.19 eV is the correction for the cell's size, mostly for the ions' polarisation beyond it. The motion and its forces are only those within the cell. By the forces that set off that motion, the phonons' mean energy is 46 meV, and so the Huang–Rhys factor is 11. That makes the band 0.37 eV wide at half its height in the cold, and 0.43 eV at 300 K. The two states' parabolas cross 3.3 eV up, which is the classical barrier to capture without light. Any error in HSE06's gap passes into these energies. Stiff modes rule the phonons' mean energy, so the Huang–Rhys factor is a lower bound. The electron is taken from its band's edge, though by this method it first traps itself in this crystal, by 0.68 eV, which would lower the zero-phonon line by as much. In our tests in GaN, this method's emission peaks were 0.15 to 0.9 eV too low.", "With the Fermi level less than 2.22 eV below the conduction-band bottom its energy is below zero, so it would form until it had pushed the Fermi level back.", "HSE06 often makes so wide a gap too narrow, by a few tenths of an eV or, in the widest, by over 2 eV, so levels may lie further from one edge or both than is given, and one just inside the true gap may be missed. The edges' error also passes into the formation energies of charged states, and of those with a shallow or localised carrier.", "The remaining notes are on the crystal's structure and ground state.", "Learned potentials relaxed some other structures of this formula and put them higher, and DFT didn't calculate them, so one may still be lower."]}, "run_times": {"this_property": ["Our DFT code, r²SCAN single point (36 atoms, 18 k-points): 13 s on 4 vCPUs (Intel Xeon).", "Our DFT code, HSE06 single point with band energies (36 atoms, 9 k-points, bands at 2 k-points): 2.0 min on 16 vCPUs (Intel Xeon).", "Our DFT code, r²SCAN single point with band energies (36 atoms, 36 k-points, bands at 4 k-points): 13 s on 16 vCPUs (AMD EPYC).", "Our DFT code, r²SCAN DFPT Γ-point phonons, permittivity and Born charges with their ground state (36 atoms, 18 k-points, further k-points of its own for the field's response): 63 s on 16 vCPUs (Intel Xeon).", "pydefect, finite-size charge corrections, 30 runs: 2 to 5 s each on 4 vCPUs, summing to 78 s.", "Its runs, timed or not, include those on the perfect crystal, and any on an element, but not those behind its hull of competing phases."]}}